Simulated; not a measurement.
{"formula": "Ag2In2SeS3", "space_group": "C2", "property": "spontaneous polarisation and its reversal", "method": {"name": "r²SCAN+rVV10, with a search for a non-polar structure from which the Berry phase could be followed, at 0 K", "program": "The DFT code, with our own scripts for that search", "known_error": "The error of these figures isn't known, since our tests against measurement counted no such run."}, "notes": ["Of six far references that were found, DFT was given only the two that a learned potential, PET-OMat, chose after relaxing each itself. No value here is the potential's.", "The search can miss a real ferroelectric, as in our tests it did NaNO₂, which reverses by turning its groups.", "The remaining notes are on the crystal's structure and ground state.", "r²SCAN+rVV10 puts Cu's and Ag's filled d levels too high, so such a compound's gap is typically 0.6 to 1.1 eV too narrow, and can close."], "caution": "Some of these results are doubtful; see the notes after them.", "structure": {"cell": {"a": 12.827, "b": 5.879, "c": 5.974, "beta": 117.4}, "sites": [["Ag", "4c", 0.1346, 0, 0.8647], ["In", "4c", 0.1251, 0.4866, 0.377], ["Se", "2a", 0, 0.7459, 0], ["S", "2b", 0, 0.2502, 0.5], ["S", "4c", 0.2479, 0.2338, 0.2631]], "relaxed_in": "r²SCAN+rVV10", "starting_structure": "a calculated one from the Open Quantum Materials Database"}, "values": {"spontaneous_polarisation_μC_per_cm2": null, "switching_barrier_upper_bound_meV_per_atom": null, "polar_well_depth_upper_bound_meV_per_atom": null, "ideal_switching_field_upper_bound_MV_per_cm": null}, "ground_state": {"method": "r²SCAN+rVV10", "program": "dft", "energy_above_hull_meV_per_atom": 7, "magnetic_order": "none"}, "notes_on_the_results": {"notes": ["This run failed a check, so its figures are only in these notes, as calculated, and aren't given as values. The non-polar structure that was found is so distant that, without a firm path to it, it says little of the polar well.", "No polarisation or barrier is given. The reference is a non-polar structure halfway to the reversed crystal, but it has no gap, or one under 0.15 eV, in r²SCAN+rVV10 (whose gaps are usually too narrow). Each atom is taken straight to a nearby place of its kind in the reversed copy, so routes on which a group turns far, and most on which layers slide, aren't tried.", "Relaxed with its symmetry held, the reference has space group Immm, and came out 580 meV per atom above the crystal.", "With its own axes and origin, it has a = 4.576 Å, b = 4.994 Å and c = 16.06 Å, with Ag at 4i (0, 0, 0.1552), In at 4i (0, 0, 0.3417), Se at 2a (0, 0, 0), S at 2c (0.5, 0.5, 0) and S at 4j (0.5, 0, 0.2342).", "The reference lies so high that it says little of how firmly the crystal is polar, and no depth is given for the polar well.", "The search found only far references, which take a large shear, or a shift of over 1.2 Å for some atom or 0.56 Å as a root mean square. A real crystal may well not switch by so long a route."]}, "run_times": {"this_property": ["The learned potential PET-OMat, screening of polarisation-switching paths (8 atoms, 6 paths): 24 s on 4 vCPUs (AMD EPYC).", "r²SCAN+rVV10 relaxation, 6 runs (8 atoms): from 14 s (240 k-points, 7 steps) to 33 s (120 k-points, 20 steps) on 16 vCPUs (AMD EPYC), summing to 2.0 min.", "r²SCAN+rVV10 single point (8 atoms, 560 k-points): 11 s on 16 vCPUs (AMD EPYC).", "r²SCAN+rVV10 single point (8 atoms, 480 k-points): 22 s on 4 vCPUs (AMD EPYC).", "Together these used 37 vCPU-minutes."]}}